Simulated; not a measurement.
{"formula": "TlFePuO6", "space_group": "P-31c", "property": "relaxed structure and formation energy", "method": {"name": "r²SCAN", "program": "dft", "known_error": "On compounds of Pa to Cm in our tests, with or without rVV10, it missed over 50 measured formation enthalpies by 0.07 to 0.08 eV per atom and 147 volumes by 2.2% on average."}, "notes": ["A learned potential took the relaxation's first steps, and DFT finished it. No distortion of lower symmetry was looked for, except any that an order of spins or orbitals brings, so the crystal may be unstable against one.", "The values with spin–orbit coupling rest on a further run, with no atom moved and the spins started along c. All the others leave it out. With Pa to Cm we haven't tested the coupling's effect on the formation energy against measurement, and it can differ much between functionals and between programs.", "The hull is built from a list of measured and predicted phases of these elements, in the same method. Most of those were relaxed by a learned potential and then loosely by DFT, which in a few left the potential's cell as it was.", "In our tests the cohesive energies of 22 transition metals missed by 0.4 eV per atom on average, and a compound carries its elements' errors in proportion.", "In our tests the cohesive energies of Th to Cm missed by up to 1 eV per atom.", "Without spin–orbit coupling, which lowers free atoms of Tl, Pb, Bi and Po, the cohesive energy is too high.", "The density takes Pu's mass number as 244.", "Our list of phases has no other structure of this formula, so none was compared.", "A partly filled 5f shell has several states in r²SCAN, and a calculation can end in one that is up to 0.1 eV per atom above the lowest, with another gap and another ranking of the magnetic orders.", "The moments on plutonium are the spins alone, without the orbital moment, which opposes the spin and is usually as large or larger. The real moments on plutonium, and their order, may be quite different, or they may vanish.", "Plutonium has no stable isotope, so this crystal is radioactive.", "Its two gaps alone don't show whether spin–orbit coupling has inverted the bands.", "With spin–orbit coupling a gap in r²SCAN is usually too narrow, unless the bands are inverted, so it needn't be nearer the real one than the gap without.", "r²SCAN can choose the wrong magnetic order, or give one to a crystal that really has none."], "caution": "Some of these results are doubtful; see the notes after them.", "structure": {"cell": {"a": 5.335, "c": 9.455}, "sites": [["Tl", "2b", 0, 0, 0], ["Fe", "2c", "1/3", "2/3", 0.25], ["Pu", "2d", "2/3", "1/3", 0.25], ["O", "12i", 0.0078, 0.3591, 0.1356]], "relaxed_in": "r²SCAN", "before_relaxation": {"source": "a calculated one from the Alexandria database", "space_group": "P-31c", "cell": {"a": 5.395, "c": 9.666}, "sites": [["Tl", "2b", 0, 0, 0], ["Fe", "2c", "1/3", "2/3", 0.25], ["Pu", "2d", "2/3", "1/3", 0.25], ["O", "12i", 0.0035, 0.3574, 0.1373]]}}, "values": {"formation_energy_eV_per_atom": -1.762, "energy_above_hull_meV_per_atom": 124, "cohesive_energy_eV_per_atom": 4.77, "band_gap_eV": 0.55, "gap_is_direct": false, "least_direct_gap_eV": 0.58, "density_g_per_cm3": 8.55, "volume_Å3_per_atom": 12.95, "magnetic_order": "antiferromagnetic", "kind_of_order_is_decided_in_this_method": false, "net_moment_μB_per_formula_unit": 0.0, "formation_energy_with_spin_orbit_eV_per_atom": -1.799, "band_gap_with_spin_orbit_eV": 0.35, "dimensions_of_bonding": 3, "is_polar": false, "nearest_neighbours_Å": {"Fe–O": 2.01, "Pu–O": 2.06, "Tl–O": 2.29}, "neighbours": {"Tl": "6 O at 2.29 Å [TlO₆ octahedron]", "Fe": "6 O at 2.01 Å [FeO₆ octahedron, angles 83 to 94°]", "Pu": "6 O at 2.06 Å [PuO₆ octahedron, angles 80 to 95°]", "O": "1 Fe at 2.01 Å, 1 Pu at 2.06 Å and 1 Tl at 2.29 Å"}, "shortest_distances_of_other_pairs_Å": {"Fe–Pu": 3.08, "Tl–Fe": 3.88, "Tl–Pu": 3.88}, "lowest_mixture_of_other_formulas": [{"formula": "FeO2", "space_group": "P4_2/mnm", "share_of_atoms": 0.333, "formation_energy_eV_per_atom": -1.422, "structure_is_from": "our own calculations"}, {"formula": "PuO2", "space_group": "Fm-3m", "share_of_atoms": 0.333, "formation_energy_eV_per_atom": -3.581, "structure_is_from": "the Materials Project"}, {"formula": "Tl2O3", "space_group": "Ia-3", "share_of_atoms": 0.278, "formation_energy_eV_per_atom": -0.783, "structure_is_from": "the Materials Project"}, {"formula": "O2", "space_group": "C2/m", "share_of_atoms": 0.056, "formation_energy_eV_per_atom": -0.028, "structure_is_from": "the Materials Project"}], "energy_above_that_mixture_meV_per_atom": 124}, "notes_on_the_results": {"notes": ["Through its 6 O, Tl shares corners with 6 Fe and 6 Pu. Through its 6 O, Fe shares edges with 3 Pu, and corners with 6 Tl. Through its 6 O, Pu shares edges with 3 Fe, and corners with 6 Tl.", "The formation energy is relative to hcp Tl, ferromagnetic bcc Fe, distorted δ-Pu (not its usual form, antiferromagnetic in r²SCAN, unlike the real metal) and O₂ molecules.", "The magnetic order is undecided, since the lowest states are too close to rank with confidence.", "The gap depends on the order: in r²SCAN and on the same k-points, another state, with a net moment of 7.0 μB per formula unit, has a gap that is 0.09 eV narrower.", "The band gap is indirect, from a point near k = (0.33, 0.33, 0.17) to a point near k = (0.66, −0.33, 0.21). At their nearest, the two edges' k-points lie 0.26 Å⁻¹ apart. The least direct gap lies at a point near k = (0.66, −0.33, 0.12). r²SCAN puts the filled 5f levels of plutonium too high and the empty ones too low, so the real gap may be much wider than r²SCAN's, as it was by 1.5 to 2 eV in our tests of three dioxides. Here k is in the reciprocal axes of the conventional cell."]}, "run_times": {"relaxation_and_ground_state": ["The learned potential PET-OMat, first guess at the structure, which DFT may not use (18 atoms): 10 s on 4 vCPUs (AMD EPYC).", "r²SCAN single point, 11 runs (18 atoms): from 13 s (75 k-points, light settings) to 54 s (75 k-points, spin-polarised, light settings) on 4 vCPUs, summing to 5.8 min.", "r²SCAN single point, 28 runs (spin-polarised): from 9 s (36 atoms, 50 k-points, light settings) to 4.4 min (72 atoms, 24 k-points, light settings) on 16 vCPUs, summing to 24 min.", "r²SCAN relaxation, 3 runs (18 atoms, spin-polarised): from 48 s (108 k-points, 7 steps) to 52 s (75 k-points, 4 steps) on 16 vCPUs, summing to 2.5 min.", "r²SCAN single point with band energies, 3 runs (18 atoms, 196 k-points, spin-polarised): from 27 s (bands at 36 k-points) to 50 s (bands at 74 k-points) on 16 vCPUs, summing to 1.9 min.", "r²SCAN single point with band energies (18 atoms, 75 k-points, bands at 12 k-points, spin-polarised): 93 s on 4 vCPUs (Intel Xeon).", "r²SCAN+SOC single point with band energies, 2 runs (18 atoms, 75 k-points): 2.2 min (bands at 12 k-points) and 6.9 min (with a search for the band edges over many further k-points) on 16 vCPUs (AMD EPYC).", "Together these used 11 vCPU-hours."]}}